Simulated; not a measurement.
{"step": "NiN* → Ni* + N*", "face": "Ni₂Al₃(10-11)", "about": "Part of a network of reactions for the thermal atomic layer deposition of Ni2Al3 on itself. The slab was cut from the crystal at rev-vdW-DF2's lattice (a = 4.023, c = 4.895 Å), and is 8.5 Å thick, with its lowest 56% of atoms held and Al outermost. In rev-vdW-DF2 it had the lowest surface energy of 27 endings of 9 low-index faces that aren't polar, each in its smallest cell, at chemical potentials midway between those of the film's equilibria with its two neighbouring solids. In rev-vdW-DF2's tests of this slab with Cl, CO and an adatom, a finer k-mesh than the energies' moved an energy of adsorption by up to 0.01 eV (0.9%), a wider cell (where the site was the same) by 0.01 eV (0.9%), and more held layers by 0.04 eV (2.9%), where the percentages are of those energies' mean size.", "method": "Plane-wave PAW DFT in our DFT code. rev-vdW-DF2 made the structures and vibrations, from starts that learned potentials proposed, and r²SCAN+rVV10, optB88-vdW and RPBE are single points on those structures. optB88-vdW is close kin to rev-vdW-DF2, so their agreement shows little, and RPBE has no dispersion, so it binds large fragments too weakly. A star marks what is adsorbed. Each fragment is alone in its cell on a clean face, where a film that grows is crowded and rough. Energies are electronic, with no zero-point energy unless they say so. The slab is Al60Ni30, with its lowest 50 atoms held, in a cell of 1.21 nm² by 22.5 Å, with a dipole correction. Its k-mesh is 2×2 shifted for structures and 3×3 for energies, which are extrapolated from a Gaussian smearing of 0.2 eV. Each energy had a search for lower electronic states. rev-vdW-DF2's also tested for a magnet, and the other methods have spin only where it found one. Wavenumbers are with the slab held still, so by the reduced mass the stretch of a bond to one of its atoms is too low, by up to about half where that atom is much the lighter. Reactants and products are each at their lowest found, and apart, from runs that aren't among those timed here. Atoms count as bonded within 1.22 times the sum of their covalent radii plus 0.1 Å, and hollows of different stacking aren't told apart.", "search": "The learned potential PET-MAD began 18 scans and 40 guesses with the bonds half made, and refined the lowest, which it also tried at 24 other places. Another learned potential climbed from 32 copies of the lowest tops. DFT tried 3 of the lowest paths, and a lower one may exist. Moves between sites and conformers are taken to be faster than the step. One calculator jumped between all these structures, which is the likely cause of any warning on its trajectory's energy.", "known_errors": ["Against 15 barriers of small molecules on Ru, Rh, Ir and NiAl, derived from measurements (three are those of functionals that match molecular beams, one of them RPBE), the mean absolute error was 0.41 eV (46% of the mean size) in rev-vdW-DF2, 0.50 (55%) in r²SCAN+rVV10, 0.35 (39%) in optB88-vdW and 0.16 (18%) in RPBE. On average rev-vdW-DF2 put the 7 from the gas 0.56 eV (77%) too low, the 5 splittings on the surface 0.29 eV (31%) too low and the 3 recombinations 0.28 eV (22%) too high. In rev-vdW-DF2, 29 differences between them of over 0.2 eV (0.87 on average) were 58% off, and 86% had the right sign. So rev-vdW-DF2 missed our pass mark (0.2 eV and 25%, with differences under 50% off and 85% right in sign). RPBE met it. Trends between faces are barely tested. No measured case had a halogen, a precursor or a large ligand, or was on Mo or a silicide.", "In all 26 whole reactions that were checked against tabulated enthalpies (of metal halides, carbonyls and RuO₄), all four methods put the way from the gaseous precursor to the film too far uphill, by a mean 1.6 to 1.9 eV a molecule (47% to 57% of the mean size). Their spread doesn't show this error, and how it's shared among the steps is unknown.", "A random 162 steps were searched again on PET-MAD alone, about three times as hard and from another seed. In rev-vdW-DF2 its top was over 0.1 eV lower (about 14% of a typical barrier) in 24, and that much higher in 11. Only 10 of the lower ones were converged saddles that lead to the products, and those were at most 0.5 eV lower.", "As a test of the program alone, VASP made r²SCAN+rVV10 single points on the same structures for 1099 steps of smaller fragments without spin. Its barriers differed from our DFT code's by a mean 0.004 eV (0.6% of their mean size), and by at most 0.03."], "outcome": "The top is a saddle that was converged on DFT's forces, with a negative curvature along its mode. DFT relaxations from its two sides gave the structures before and after it. Those could stop at 0.05 eV/Å, so either may be a shelf and no true minimum. The saddle's mode hardly changes the reacting Ni–N distance, so it's mainly another motion, such as a turn, a slide or an approach to the slab.", "top_above_the_reactants_eV": {"rev-vdW-DF2": 0.0, "r²SCAN+rVV10": 0.02, "optB88-vdW": 0.0, "RPBE": -0.02, "range": "0.04 eV, of values near zero (0.02 eV without RPBE)"}, "reaction_energy_eV": {"rev-vdW-DF2": -1.7, "r²SCAN+rVV10": -1.83, "optB88-vdW": -1.73, "RPBE": -1.67, "range": "0.16 eV, 9% of their mean size (0.13 eV without RPBE)", "signs": "agree"}, "rates": {"about": "By transition-state theory, at kT/h over the highest in free energy of the top and the two sides, with no tunnelling, diffusion or count of equivalent paths. Where two fragments meet, a constant is per site, and is to be multiplied by both coverages. The adsorbate's atoms vibrate harmonically on a rigid slab, with imaginary modes and those under 50 cm⁻¹ raised to that, which understates the entropy of what is loosely bound.", "°C": [200, 300, 400], "forward": {"rev-vdW-DF2_zero_point_change_to_the_top_eV": -0.01, "rev-vdW-DF2_prefactor_over_the_top_at_300_°C_per_s": "2.3e+12", "log10_rate_constant_per_s": {"rev-vdW-DF2": [12.4, 12.4, 12.4], "r²SCAN+rVV10": [12.2, 12.3, 12.3], "optB88-vdW": [12.4, 12.4, 12.4], "RPBE": [12.6, 12.6, 12.6], "range": [0.4, 0.3, 0.3], "range_without_RPBE": [0.2, 0.1, 0.1]}}, "backward": {"rev-vdW-DF2_zero_point_change_to_the_top_eV": -0.01, "rev-vdW-DF2_prefactor_over_the_top_at_300_°C_per_s": "4.1e+12", "log10_rate_constant_per_s": {"rev-vdW-DF2": [-5.4, -2.3, 0.0], "r²SCAN+rVV10": [-7.0, -3.6, -1.1], "optB88-vdW": [-5.8, -2.6, -0.3], "RPBE": [-4.9, -1.8, 0.4], "range": [2.1, 1.8, 1.5], "range_without_RPBE": [1.6, 1.3, 1.1]}}}, "in_rev-vdW-DF2": {"apart": {"NiN*": "Ni to 2 Al; N to 3 Al", "Ni*": "Ni to 4 Al", "N*": "N to 4 Al"}, "along_the_path": {"before": {"eV_against_the_top_on_the_structures_mesh": -0.01, "parting_Ni1–N2_Å": 1.81, "bonded": "Ni to 2 Al; N to 3 Al"}, "top": {"eV_against_the_top_on_the_structures_mesh": 0.0, "parting_Ni1–N2_Å": 1.86, "bonded": "Ni to 2 Al; N to 3 Al"}, "after": {"eV_against_the_top_on_the_structures_mesh": -1.09, "parting_Ni1–N2_Å": 3.06, "bonded": "Ni to 4 Al; N to 4 Al"}}, "at_the_top": {"bonds_to_the_slab_Å": {"Ni1–Al(s)": [2.28, 2.29], "N2–Al(s)": [1.9, 1.9, 2.0]}, "own_bonds_Å": {"Ni1–N2": 1.86}, "bader_charge_e": -2.55, "bader_charges_e": {"Ni1": -0.45, "N2": -2.1}, "work_function_eV": {"clean": 3.87, "with_it": 4.01}, "largest_move_of_a_slab_atom_Å": 0.46, "wavenumbers_cm-1": "80 155 199 333 473 633", "structure_Å": "Ni1 0.00 0.00 1.64; N2 -0.91 1.42 0.86; Al(s) 1.45 -0.01 -0.12; Al(s) -1.50 -0.24 -0.08; Al(s) -2.42 2.28 0.10; Al(s) 0.25 2.64 -0.03"}}, "doubts": ["Some of these results are doubtful; see the notes after them."], "notes_on_the_results": {"doubts": ["On a rigid slab the saddle has no imaginary mode, so its lowest one is left out of the rates."]}, "run_times": ["a search for a fragment's poses with the learned potential PET-MAD (92 atoms): 278 s on 16 vCPUs (Intel Xeon).", "a search for a step's saddles with the learned potential PET-MAD (92 atoms): 922 s on 16 vCPUs (Intel Xeon).", "rev-vdW-DF2 search for a saddle and its ends in our DFT code, with the learned potential PET-MAD choosing the steps, 2 runs (92 atoms): 492 to 896 s each on 16 vCPUs (AMD EPYC, Intel Xeon).", "rev-vdW-DF2 relaxation of a slab in our DFT code (90 atoms): 31 s on 16 vCPUs (AMD EPYC).", "rev-vdW-DF2 single point on a slab in our DFT code, with a search for lower electronic states, 3 runs (90 to 92 atoms): 27 to 359 s each on 16 vCPUs (AMD EPYC, Intel Xeon).", "r²SCAN+rVV10 single point on a slab in our DFT code, with a search for lower electronic states, 2 runs (90 to 92 atoms): 115 to 118 s each on 16 vCPUs (AMD EPYC).", "optB88-vdW single point on a slab in our DFT code, with a search for lower electronic states, 2 runs (90 to 92 atoms): 38 to 87 s each on 16 vCPUs (AMD EPYC, Intel Xeon).", "RPBE single point on a slab in our DFT code, with a search for lower electronic states, 2 runs (90 to 92 atoms): 26 to 39 s each on 16 vCPUs (AMD EPYC).", "searches for saddles and their ends with a learned potential, and not DFT (92 atoms): 17 s on one shared H100.", "rev-vdW-DF2 force constants of an adsorbate by finite differences in our DFT code (92 atoms): 301 s on 16 vCPUs (Intel Xeon)."]}